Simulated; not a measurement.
{"formula": "La2MoO5", "space_group": "I4/m", "property": "refractive index and optical absorption", "method": {"name": "r²SCAN+U by independent particles, moved to HSE06's gap, without excitons, local fields, phonons or spin–orbit coupling", "program": "dft", "known_error": "We have no test on magnets, and in our tests on 54 other crystals with direct gaps over 1.2 eV, it missed the refractive index measured below the gap by 3% on average."}, "notes": ["In a magnet one shift for all transitions is crude, and those within an ion's own shell, which colour many such crystals, are missing. r²SCAN+U misplaces the f levels of La, so the transitions from or to them are unreliable.", "The onsets share the error of HSE06's gap. In our one test on a magnet of a 4d or 5d metal HSE06's gap was about 2 eV wider than the measured one, and in 44 magnetic insulators of 3d metals it missed by 0.7 eV on average.", "The remaining notes are on the crystal's structure and ground state.", "The gap in r²SCAN+U may be too narrow, but a U on Mo or W can also open a gap in a crystal that is really a metal.", "r²SCAN+U can choose the wrong magnetic order, or give one to a crystal that really has none.", "A U can give moments to a compound with one d electron that really has none, as it does the metal SrVO₃, and VO₂, whose ions really pair."], "caution": "Some of these results are doubtful; see the notes after them.", "values": {"refractive_index_at_long_wavelengths": 2.42, "electronic_permittivity": 5.83, "refractive_index_at_589_nm": 2.66, "refractive_index_at_589_nm_by_polarisation": {"across c": 2.38, "along c": 3.15}, "birefringence_at_long_wavelengths": 0.37, "birefringence_at_589_nm": 0.773, "abbe_number": null, "onset_of_direct_absorption_at_1_per_μm_eV": 1.75, "onset_above_band_gap_eV": 0.11, "onset_of_direct_absorption_at_10_per_μm_eV": 1.78, "direct_absorption_at_589_nm_per_μm": 0.065, "efficiency_of_an_ideal_solar_cell_0.5_μm_thick_by_direct_absorption_percent": 16.7}, "structure": {"cell": {"a": 8.944, "c": 6.094}, "sites": [["La", "8h", 0.109, 0.321, 0], ["Mo", "4e", 0, 0, 0.2985], ["O", "4d", 0, 0.5, 0.25], ["O", "16i", 0.0936, 0.8122, 0.2342]], "relaxed_in": "r²SCAN+U (U = 2.7 eV on Mo)", "starting_structure": "a calculated one from the Open Quantum Materials Database"}, "ground_state": {"method": "r²SCAN+U", "program": "dft", "energy_above_hull_meV_per_atom": 97, "magnetic_order": "antiferromagnetic"}, "notes_on_the_results": {"notes": ["Every transition is moved up by 0.24 eV, which makes the least direct gap 1.64 eV, as in HSE06. That is also its band gap.", "The transition across r²SCAN+U's least direct gap is forbidden or nearly so: its Kane energy 2|p|²/m is under 0.01 eV. The first transition at that point whose mean Kane energy is 1 eV or more lies 2.80 eV higher.", "The polarisations' onsets lie close together: their spread, from where one reaches 1 per μm to where all do, is 0.03 eV.", "Up to 9 eV, the mean ε₂, smoothed, has 5 peaks, of which the lowest in energy and the most prominent are 2.3 at 1.8 eV, 5.3 at 2.4 eV, 5.2 at 4.5 eV and 4.3 at 6.5 eV.", "Light of 589 nm lies above the direct gap, so the index there is the real part of a complex one, which we haven't tested and which can change fast with the wavelength. The mean index rises by 0.0706 from 656 to 486 nm, for an Abbe number of 23.6, which doesn't count, since the crystal absorbs at or near those wavelengths.", "Sunlight (AM1.5G) offers 24.3 mA/cm² above the band gap of 1.64 eV, of which a film 500 nm thick on a mirror, with no reflection at its front, absorbs 13.6. With only the radiative loss of a perfect absorber with that gap, a film's efficiency would be 16.7%.", "The order of its spins splits polarisations that the given structure makes alike, so the spread of the onsets is unsure, and the birefringence may owe something to that order.", "HSE06 can hold up moments and open a false gap in a compound of a 4d or 5d metal that is really a metal, as many ruthenates and molybdates are.", "The remaining notes are on the crystal's structure and ground state.", "A U works against bonds between atoms of Mo or W, and favours moments in their place: in our tests with r²SCAN, it removed the pairs of MoO₂'s measured structure, and took the real La₂Mo₂O₇ from 9 to 67 meV per atom above the hull. This crystal has such bonds, so its energy above the hull is probably too high. Here such atoms have moments and lie near enough to bond, so those moments, the structure and any gap may be false."]}, "run_times": {"this_property": ["HSE06 single point with band energies (32 atoms, 18 k-points, bands at 7 k-points, spin-polarised): 99 s on 16 vCPUs (AMD EPYC).", "PBEsol+U single point (32 atoms, 6 k-points, spin-polarised): 15 s on 4 vCPUs (AMD EPYC).", "HSE06 single point (32 atoms, 18 k-points, spin-polarised): 13 min on 16 vCPUs (AMD EPYC).", "r²SCAN+U single point with independent-particle optics, 2 runs (32 atoms, 108 k-points, spin-polarised): 93 s (1 k-point for the optics, 158 empty bands) and 99 min (218 empty bands) on 16 vCPUs (AMD EPYC).", "Together these used 31 vCPU-hours."]}}